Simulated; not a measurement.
{"formula": "FeCo5Ir6", "space_group": "P2/m", "property": "plasma frequency and Fermi velocity", "method": {"name": "r²SCAN", "program": "The DFT code and BoltzTraP2 26.3.1", "known_error": "In our tests on 28 metals, its plasma frequencies missed the measured ones by 13% in the median and were mostly too high, most of all in the magnets Fe and FeSn, at 1.7 and 2.6 times the measured."}, "notes": ["BoltzTraP2 interpolated the bands from 10780 irreducible k-points. The sums over the Fermi surface are at 300 K, without spin–orbit coupling. The plasma frequency is Drude's, unscreened. All electrons are taken to have one mean free path λ, which isn't calculated. Correlations that make electrons heavier are left out.", "These are the figures of the magnetic order that is given, and can change much with that order.", "The remaining notes are on the crystal's structure and ground state.", "r²SCAN puts the magnetic metals Cr, Fe and Co too low in energy beside many of their compounds, so one that has been made can seem unstable, most of all where that element is among its competing phases.", "r²SCAN can give a metal moments that are too large, or that the real one lacks, and can choose the wrong order."], "caution": "Some of these results are doubtful; see the notes after them.", "structure": {"cell": {"a": 4.425, "b": 5.394, "c": 6.437, "beta": 94.55}, "sites": [["Fe", "1a", 0, 0, 0], ["Co", "1b", 0, 0.5, 0], ["Co", "2m", 0.3399, 0, 0.6621], ["Co", "2n", 0.3338, 0.5, 0.6696], ["Ir", "2j", 0.5, 0.2503, 0], ["Ir", "4o", 0.166, 0.2507, 0.3339]], "relaxed_in": "r²SCAN", "starting_structure": "a calculated one from the Alexandria database"}, "values": {"plasma_frequency_eV": 4.47, "rms_fermi_velocity_1e5_m_per_s": 3.62, "resistivity_times_mean_free_path_1e-16_ohm_m2": 10.1, "lowest_plasma_frequency_eV": 3.78, "highest_plasma_frequency_eV": 4.84, "resistivity_times_mean_free_path_along_best_axis_1e-16_ohm_m2": 8.65, "resistivity_times_mean_free_path_along_worst_axis_1e-16_ohm_m2": 13.3}, "ground_state": {"method": "r²SCAN", "program": "dft", "energy_above_hull_meV_per_atom": 74, "magnetic_order": "antiferromagnetic"}, "notes_on_the_results": {"notes": ["The plasma frequency is 4.84 eV at 3° from [10−1], 4.72 along b and 3.78 at 18° from [101], with a root mean square of 4.47. On their own k-mesh, these sums have 0.74 states per eV and atom at the Fermi level.", "The resistivity times λ is 8.65 × 10⁻¹⁶ Ω m² at 8° from [10−1], 9.32 along b and 13.3 at 13° from [101], with a harmonic mean of 10.1.", "These figures aren't quite converged: between the two densest k-meshes that were used, the lowest, the middle and the highest plasma frequency differ by 0.11, 0.20 and 0.27 eV, and their root mean square by 4%."]}, "run_times": {"this_property": ["r²SCAN single point with band energies, 84 runs (24 atoms, 288 k-points, spin-polarised): from 79 s (bands at 172 k-points) to 5.8 min (bands at 234 k-points) on 16 vCPUs, summing to 3.8 h.", "BoltzTraP2, band interpolation and Boltzmann transport, 4 runs (24 atoms): from 6 s (40 bands, 78 irreducible k-points) to 18 s (42 bands, 1,378 irreducible k-points) on 4 vCPUs (Intel Xeon), summing to 39 s.", "BoltzTraP2, band interpolation and Boltzmann transport, 2 runs (24 atoms, 42 bands): 2.1 min (3,920 irreducible k-points) and 6.1 min (10,780 irreducible k-points) on 32 vCPUs (AMD EPYC).", "Together these used 65 vCPU-hours."]}}